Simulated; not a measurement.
{"formula": "LaYTe3", "space_group": "Cmcm", "property": "point defect", "of": {"defect": "Zr on La's site"}, "method": {"name": "HSE06 supercell at one k-point, with the atoms held where r²SCAN+rVV10 left them after a search in PBEsol, and corrected for its size", "program": "VASP 6.6.1, with our DFT code for the band gap and the permittivities, and pydefect 0.10.1 for the correction"}, "notes": ["Charges from +1 to −1 were calculated, in a supercell of 50 atoms whose images lie 10.9 Å apart. There, at one mean-value k-point, away from Γ, VASP relaxed ten defect structures with PBEsol, and then, with r²SCAN+rVV10, the best at each charge that the defect held. A relaxation stops, often at its first step in the second functional, once it is predicted to gain under 4 meV more in the first or 8 meV in the second, and that gain is counted. One that runs out of steps may have up to 50 meV left. The size correction (after Kumagai and Oba) uses a static permittivity of 17 to 20 by axis.", "Only the nearest neighbours are listed, so longer bonds may be left out.", "A shallow level's depth isn't the hybrid's own, since the model takes its mass and permittivity from the study in r²SCAN.", "The remaining notes are on the crystal's structure and ground state.", "With spin–orbit coupling a gap in r²SCAN+rVV10 is usually too narrow, so it needn't be nearer the real one than the gap without."], "caution": "Some of these results are doubtful; see the notes after them.", "structure": {"cell": {"a": 4.362, "b": 14.216, "c": 10.85}, "sites": [["La", "4c", 0, 0.25, 0.25], ["Y", "4a", 0, 0, 0], ["Te", "4c", 0, 0.9134, 0.25], ["Te", "8f", 0, 0.3549, 0.562]], "relaxed_in": "r²SCAN+rVV10", "starting_structure": "a calculated one from the Alexandria database"}, "values": {"host_band_gap_eV": 0.57, "stable_charges": [1, 0], "transition_levels": [{"charges": "+1/0", "above_valence_band_eV": 0.55, "below_conduction_band_eV": 0.02, "kind": "shallow donor"}]}, "ground_state": {"method": "r²SCAN+rVV10", "program": "our DFT code", "energy_above_hull_meV_per_atom": 5, "magnetic_order": "none"}, "notes_on_the_results": {"notes": ["VASP then ran HSE06 on two of the defect's structures and on the perfect cell, with the atoms held. Those are the states that were stable in r²SCAN or might become so, with any other spin that lay lowest in PBEsol but that neither of the two could hold, and the hybrid hasn't tested any other charge. The valence-band top is the perfect cell's highest level, moved by r²SCAN's step from its k-point to the true top, and the gap of 0.6 eV is HSE06's by our DFT code. These values leave out spin–orbit coupling, which narrows the ground state's gap by 0.17 eV.", "As the Fermi level rises through the gap, the defect's charge goes from +1 to 0. (+1/0) is shallow: no deeper state of its electron was found, and a hydrogen-like model with a calculated band mass of 0.58 free-electron masses binds it by roughly 0.022 eV. No negative state was found to be stable in the gap.", "Counting from the valence-band top, the study from r²SCAN+rVV10's energies, in the same gap, has (+1/0) at 0.54 eV.", "At a charge of +1, it has 7 Te at 2.97 to 3.29 Å, where La had 8 Te at 3.19 to 3.70 Å (of which 1 Te is now 4.33 Å away), and lies 0.3 Å off the site.", "Where Zr has a partly filled d or f shell, its levels are less sure, since its structures and spins come from semilocal functionals, and a hybrid too can misplace such a shell. Much of the conduction-band bottom lies on La, whose 4f levels r²SCAN+rVV10 misplaces, so the defect's levels are less sure than usual. At a charge of −1 the extra electrons spread widely from each of the search's usual starting structures that settled in PBEsol, whose conduction band lies too low. So four distorted starting structures were relaxed again at a k-point where that band lies 0.50 eV higher. None gave a settled structure with those electrons localised in the gap. A DX centre isn't ruled out.", "The remaining notes are on the crystal's structure and ground state.", "In r²SCAN+rVV10, a gap as narrow as this crystal's is often half the real one, or less."], "on_the_method": {"known_error": "Twenty donors' levels were 0.13 eV from measured ones on average, but the eight deeper than 0.1 eV were 0.3 off and the worst 1.2."}}, "run_times": {"this_property": ["Our DFT code, r²SCAN single point, 2 runs (10 atoms): 12 s (48 k-points) and 18 s (108 k-points) on 4 vCPUs (AMD EPYC).", "Our DFT code, r²SCAN single point with band energies (10 atoms, 80 k-points, bands at 102 k-points): 14 s on 16 vCPUs (AMD EPYC).", "Our DFT code, r²SCAN single point with band energies (10 atoms, 80 k-points, bands at 19 k-points): 16 s on 4 vCPUs (AMD EPYC).", "Our DFT code, HSE06 single point with band energies (10 atoms, 48 k-points, bands at 1 k-point): 4.0 min on 16 vCPUs (AMD EPYC).", "Our DFT code, r²SCAN single point with band energies (10 atoms, 81 k-points, bands at 4 k-points): 12 s on 4 vCPUs (AMD EPYC).", "Our DFT code, r²SCAN DFPT Γ-point phonons, permittivity and Born charges with their ground state (10 atoms, 108 k-points, further k-points of its own for the field's response): 1.9 min on 16 vCPUs (AMD EPYC).", "pydefect, finite-size charge corrections, 10 runs: 2 to 3 s each on 4 vCPUs (AMD EPYC), summing to 28 s.", "Its runs, timed or not, include those on the perfect crystal, and the semilocal search for the defect's structures."]}}